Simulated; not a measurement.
{"material": "Fe₄Al₁₃", "family": "compounds of solder joints and wire bonds", "design": {"compound": "Fe4Al13", "pad": "Fe", "solder": "Al"}, "formula": "Fe4Al13", "started_from": "a structure of the plain compound from a list of calculated crystals, copied from a like compound's, which a learned potential may have relaxed", "space_group_of_that_start": "C2/m", "method": "r²SCAN, at 0 K, with the cell and atoms relaxed and without spin–orbit coupling", "check_against_measurements": {"summary": "For plain compounds the change of volume passed its check against diffraction, where differences between two missed by 1.6 percentage points (root mean square, 106 crystals), or 2.1 for those of Fe and Co (19). Differences in the heat missed calorimetry's by 11 kJ for each mole of atoms on 44 crystals, and by 9 on 8 of Fe and Co. Young's modulus was compared with measurements on 15, one of them calculated in another structure, while Fe₃Al, tried later, gave no value. The energy above rivals is unchecked.", "properties": {"change of volume": {"bar": "met", "least_change_taken_as_resolved": "2.2 percentage points"}, "heat of reaction": {"bar": "missed, with an error in a change of 11 kJ for each mole of atoms, against a bar of 8 and 27 for predicting no change", "least_change_taken_as_resolved": "11.1 kJ/mol of atoms"}, "Young's modulus": {"bar": "missed, with an error in a ratio of a factor of 1.33, against a bar of 1.22 and 1.58 for predicting no change", "least_change_taken_as_resolved": "34%"}}}, "warnings": "The compound is in the lowest of the ordered structures that were tried, which isn't always the one that is known, and it may form only when hot or under pressure. Most measured compounds of Cu, Ni, Fe and Co give out more heat than is calculated, so a positive heat needn't mean that one doesn't form. The rivals are the elements and a list of binary compounds, calculated in the same way, with no solid solutions or ternary compounds. Phonons aren't tested.", "volume_change_on_forming_from_the_solid_elements_percent": -6.6, "heat_of_formation_kJ_per_mole_of_atoms": -18.43, "energy_above_its_rivals_kJ_per_mole_of_atoms": -5.79, "rivals_lowest_mixture_by_shares_of_the_atoms": {"Fe3Al": 0.152, "FeAl6": 0.848}, "largest_move_of_an_atom_on_relaxing_angstrom": 0.04, "largest_strain_of_the_cells_shape_percent": 1.2, "passes_the_test_of_stability": true, "test_of_stability": "On relaxing, no atom moves by over 0.6 Å and the cell's shape strains by at most 12%. The crystal also lies at most 5 kJ for each mole of atoms above its rivals, or, if the compound without additives already lies above its own rivals, at most 5 kJ more than that.", "volume_cubic_angstrom_per_atom": 13.951, "density_g_per_cm3": 4.02, "structure_before_relaxing": {"cell_angstrom": [[8.5862, -2.0605, 0.0], [8.5862, 2.0605, 0.0], [-3.3302, 0.0, 6.8659]], "symbols": ["Al", "Al", "Al", "Al", "Al", "Al", "Al", "Al", "Al", "Al", "Al", "Al", "Al", "Fe", "Fe", "Fe", "Fe"], "fractional_positions": [[0.1296, 0.1296, 0.1565], [0.2074, 0.2074, 0.91506], [0.41153, 0.41153, 0.20199], [0.41091, 0.41091, 0.62972], [0.8704, 0.8704, 0.8435], [0.25319, 0.25319, 0.61219], [0.91623, 0.91623, 0.43343], [0.58909, 0.58909, 0.37028], [0.5, 0.5, 0.0], [0.58847, 0.58847, 0.79801], [0.74681, 0.74681, 0.38781], [0.7926, 0.7926, 0.08494], [0.08377, 0.08377, 0.56657], [0.99132, 0.99132, 0.19357], [0.70568, 0.70567, 0.70835], [0.00868, 0.00868, 0.80643], [0.29433, 0.29433, 0.29165]]}, "structure_after_relaxing": {"cell_angstrom": [[8.5378, -2.0303, -0.0686], [8.5378, 2.0303, -0.0686], [-3.3662, 0.0, 6.8681]], "symbols": ["Al", "Al", "Al", "Al", "Al", "Al", "Al", "Al", "Al", "Al", "Al", "Al", "Al", "Fe", "Fe", "Fe", "Fe"], "fractional_positions": [[0.13014, 0.13014, 0.15706], [0.2056, 0.2056, 0.91644], [0.41279, 0.41279, 0.20283], [0.40888, 0.40888, 0.63003], [0.86986, 0.86986, 0.84294], [0.2509, 0.2509, 0.61272], [0.9161, 0.9161, 0.43272], [0.59112, 0.59112, 0.36997], [0.5, 0.5, -0.0], [0.58721, 0.58721, 0.79717], [0.7491, 0.7491, 0.38728], [0.7944, 0.7944, 0.08356], [0.0839, 0.0839, 0.56728], [0.99102, 0.99102, 0.19158], [0.7041, 0.7041, 0.70946], [0.00898, 0.00898, 0.80842], [0.2959, 0.2959, 0.29054]]}, "hill_moduli_GPa": {"young": 211.0, "bulk": 136.0, "shear": 85.0}, "elastic_constants_in_the_relaxed_structures_axes_GPa": [[259.8, 91.1, 51.5, -0.0, 0.8, 0.0], [91.1, 275.5, 77.3, 0.0, -23.7, -0.0], [51.5, 77.3, 254.6, 0.0, 20.1, 0.0], [-0.0, 0.0, 0.0, 92.3, 0.0, -11.6], [0.8, -23.7, 20.1, 0.0, 76.4, -0.0], [0.0, -0.0, 0.0, -11.6, -0.0, 77.5]], "elasticity": "Voigt order xx, yy, zz, yz, xz, xy, with engineering shears, from stresses under strains of about 1% with the atoms relaxed. The moduli are Hill's means for random grains.", "moments_from_a_parallel_start_bohr_magnetons": [-0.0, -0.0, -0.01, -0.0, -0.0, 0.0, -0.01, -0.0, -0.01, -0.01, 0.0, -0.0, -0.01, 0.2, 0.0, 0.2, 0.0], "run_times": ["r²SCAN relaxation of the cell, 2 runs (17 atoms): 796 to 834 s each on 16 vCPUs (AMD EPYC, Intel Xeon).", "r²SCAN relaxation in a strained cell, 8 runs (17 atoms): 358 to 953 s each on 16 vCPUs (AMD EPYC, Intel Xeon).", "r²SCAN relaxation in a strained cell, 2 runs (17 atoms): 1,550 to 2,766 s each on 60 vCPUs (AMD EPYC)."]}